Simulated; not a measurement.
{"formula": "Mg4MnTe5", "space_group": "I-4", "property": "band gap and magnetic moments under pressure", "method": {"name": "r²SCAN+rVV10, from cells of slightly less and more volume with the shape and atoms relaxed, at 0 K", "program": "dft", "known_error": "In our tests of r²SCAN on nine mostly stiff crystals without moments, the gap's dE/d ln V was on average 1.0 eV from the measured one and its dE/dP 7 meV per GPa, though a soft crystal's error per GPa can be many times that, and those tests say nothing of a magnet's slopes."}, "notes": ["The slopes leave out spin–orbit coupling, which can change them.", "The remaining notes are on the crystal's structure and ground state.", "Without a U, the gap in r²SCAN+rVV10 of a compound with moments on an open d shell can be several times too narrow.", "With spin–orbit coupling a gap in r²SCAN+rVV10 is usually too narrow, so it needn't be nearer the real one than the gap without.", "r²SCAN+rVV10 can choose the wrong magnetic order, or give one to a crystal that really has none."], "caution": "The crystal's structure or ground state is in some doubt; see the notes after the results.", "values": {"gap_slope_with_pressure_meV_per_GPa": -40.1, "gap_slope_with_log_volume_eV": 1.58, "least_direct_gap_slope_with_log_volume_eV": 1.58, "log_moment_slope_with_log_volume": 0.04, "hydrostatic_bulk_modulus_GPa": 39.5}, "structure": {"cell": {"a": 10.139, "c": 6.414}, "sites": [["Mg", "8g", 0.1003, 0.299, 0.4995], ["Mn", "2a", 0, 0, 0], ["Te", "2c", 0, 0.5, 0.25], ["Te", "8g", 0.0981, 0.8026, 0.7545]], "relaxed_in": "r²SCAN+rVV10", "starting_structure": "a calculated one, made by putting other elements into a structure from the Materials Project or the Crystallography Open Database and relaxing it with the learned potential PET-OMat"}, "ground_state": {"method": "r²SCAN+rVV10", "program": "dft", "energy_above_hull_meV_per_atom": 11, "band_gap_eV": 2.63, "band_gap_with_spin_orbit_eV": 2.42, "magnetic_order": "antiferromagnetic"}, "notes_on_the_results": {"notes": ["With 2% less and more volume (steps of 0.02 in ln V), and the shape and atoms relaxed, in the same magnetic order, the pressure changes by +0.82 and −0.76 GPa, which is a bulk modulus of 39.5 GPa. Each 1% of volume changes a by 0.34% and c by 0.33%.", "The r²SCAN+rVV10 gap changes by −33 meV when squeezed and by +31 meV when stretched, so dE/d ln V is 1.58 eV and dE/dP is −40.1 meV per GPa.", "The gap stays direct, so the least direct gap has nearly the same slope.", "The integral of the spin density's size, which is 0.50 μB per atom, changes by −0.08% when squeezed and by +0.08% when stretched, so d ln m/d ln V is 0.04.", "The remaining notes are on the crystal's structure and ground state.", "The ground state's band edges weren't searched for again with spin–orbit coupling, so its gap with that may be too wide."]}, "run_times": {"this_property": ["r²SCAN+rVV10 relaxation in a fixed cell, 5 runs (20 atoms, 72 k-points, spin-polarised): from 26 s (1 step) to 40 s (3 steps) on 16 vCPUs (AMD EPYC), summing to 2.7 min.", "r²SCAN+rVV10 single point with band energies, 3 runs (20 atoms, 72 k-points, spin-polarised): from 26 s (bands at 15 k-points) to 55 s (bands at 47 k-points) on 16 vCPUs (AMD EPYC), summing to 2.2 min.", "Together these used 78 vCPU-minutes."]}}